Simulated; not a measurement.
{"formula": "La2NiPtP2", "space_group": "P-6m2", "property": "Bader charges", "method": {"name": "r²SCAN, with Bader's analysis of the density", "program": "our DFT code", "known_error": "In our tests on over 100 crystals, our DFT code's and VASP's mean charges of an element differed by 0.01 e in the median, and by about 0.3 e at most, in perchlorates, where our DFT code's match a calculation with all the electrons."}, "notes": ["Sites are numbered by element in the order of the structure's list, and are given only where an element's atoms differ by 0.05 e or more.", "A Bader charge is not an oxidation state: in a salt it's usually smaller, and in an alloy it also counts how the atoms share the space.", "Our own script averages the atoms' charges, and gives any maximum of the density on a bond between two like atoms of a non-metal or metalloid to those atoms.", "Electrons between the atoms, as in an electride, count as an atom's unless the density has a maximum there.", "The values leave out spin–orbit coupling."], "values": {"mean_charges_e": {"La": 1.62, "Ni": -0.33, "Pt": -0.96, "P": -0.98}, "charges_of_unlike_sites_e": {"P1": -0.68, "P2": -1.28}, "mean_basin_volumes_Å3": {"La": 20.7, "Ni": 16.0, "Pt": 22.8, "P": 20.8}}, "structure": {"cell": {"a": 4.122, "c": 8.273}, "sites": [["La", "2g", 0, 0, 0.2424], ["Ni", "1c", "1/3", "2/3", 0], ["Pt", "1f", "2/3", "1/3", 0.5], ["P", "1d", "1/3", "2/3", 0.5], ["P", "1e", "2/3", "1/3", 0]], "relaxed_in": "r²SCAN", "starting_structure": "a calculated one from the Open Quantum Materials Database"}, "ground_state": {"method": "r²SCAN", "program": "our DFT code", "energy_above_hull_meV_per_atom": 17, "magnetic_order": "none"}, "run_times": {"this_property": ["Our DFT code, r²SCAN single point with Bader charges (6 atoms, 864 k-points): 23 s on 4 vCPUs (AMD EPYC)."]}}